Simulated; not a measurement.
{"formula": "YPd5P", "space_group": "P4/mmm", "property": "orbital make-up of the electronic states", "method": {"name": "r²SCAN, with Löwdin's projections of the states", "program": "our DFT code", "known_error": "In our tests on 61 crystals, our DFT code and VASP agreed within 0.05 eV on a centre and 1 point on a share nine times in ten, but another choice of orbitals often changes a share by 10 to 60% of itself, and typically moves a centre by 0.1 eV, or by 0.3 for an early metal's d and 0.7 for a metal's p."}, "notes": ["Our DFT code projects the states on free atoms' orbitals, made orthogonal by Löwdin's method, and our own script averages over energy, so counts and shares are approximate.", "A shell's centre is the mean energy of the middle 80% of its filled states, over all its element's atoms, and its marks are the means around their 10% and 90% points. Its count includes its share of the bonds, so a formally empty shell has one too.", "Energies are from the Fermi level, and states are counted down to −12 eV, or −17 for Y 4d and P 3p. A shell may have gaps between its marks, so its centre is a mean and needn't be a level. Weight in a distant band can pull a mark far out, and the centre too.", "Densities of states are of both spins, and are converged to about 5%, except beside narrow peaks and in dips. Those at the Fermi level are averaged over about 0.1 eV, so beside a steep edge they take in its tail.", "The rest of the states lies in shells that aren't named, such as most elements' outer s, or in no orbital, as between the atoms. Most metals' empty p shells aren't projected on, so their neighbours' counts and shares take in part of that weight.", "The d shell of Y is wide enough to take in part of the neighbours' states, so its weight in the filled states and at the Fermi level can be too high."], "structure": {"cell": {"a": 4.014, "c": 7.053}, "sites": [["Y", "1a", 0, 0, 0], ["Pd", "1c", 0.5, 0.5, 0], ["Pd", "4i", 0, 0.5, 0.3017], ["P", "1d", 0.5, 0.5, 0.5]], "relaxed_in": "r²SCAN", "starting_structure": "a calculated one from the Alexandria database"}, "values": {"filled_shells": {"Y 4d": {"electrons_per_atom": 2.0, "centre_eV": -3.26, "lower_mark_eV": -5.0, "upper_mark_eV": -1.1}, "Pd 4d": {"electrons_per_atom": 9.2, "centre_eV": -3.43, "lower_mark_eV": -5.2, "upper_mark_eV": -1.9}, "P 3p": {"electrons_per_atom": 3.5, "centre_eV": -5.35, "lower_mark_eV": -6.8, "upper_mark_eV": -1.3}}, "states_at_the_fermi_level_per_eV_per_atom": 0.32, "mean_states_per_eV_per_atom_in_ranges_from_the_fermi_level": {"−1.5 to 0 eV": 0.36, "−0.3 to 0 eV": 0.27, "0 to 0.3 eV": 0.34, "0 to 1.5 eV": 0.34}, "shares_at_the_fermi_level_percent": {"Pd 4d": 42, "P 3p": 22, "Y 4d": 8, "the rest": 28}, "states_at_the_fermi_level_per_eV_per_atom_of_its_element": {"Y 4d": 0.18, "Pd 4d": 0.19, "P 3p": 0.49}}, "ground_state": {"method": "r²SCAN", "program": "our DFT code", "energy_above_hull_meV_per_atom": 11, "magnetic_order": "none"}, "notes_on_the_results": {"notes": ["Within 1.5 eV of the Fermi level the density of states, per eV and atom and averaged over about 0.1 eV, is highest (0.98) at the lower end of that range. Within 1.5 eV of the Fermi level it is lowest (0.16) at +0.85 eV."]}, "run_times": {"this_property": ["Our DFT code, r²SCAN single point with density of states (7 atoms, 405 k-points, 2,560-point k-mesh for the density of states): 37 s on 4 vCPUs (AMD EPYC)."]}}